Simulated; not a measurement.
{"formula": "La2Pt3Sn5", "space_group": "Cmc2_1", "property": "Bader charges", "method": {"name": "r²SCAN, with Bader's analysis of the density", "program": "our DFT code", "known_error": "In our tests on over 100 crystals, our DFT code's and VASP's mean charges of an element differed by 0.01 e in the median, and by about 0.3 e at most, in perchlorates, where our DFT code's match a calculation with all the electrons."}, "notes": ["Sites are numbered by element in the order of the structure's list, and are given only where an element's atoms differ by 0.05 e or more.", "A Bader charge is not an oxidation state: in a salt it's usually smaller, and in an alloy it also counts how the atoms share the space.", "Our own script averages the atoms' charges, and gives any maximum of the density on a bond between two like atoms of a non-metal or metalloid to those atoms.", "Electrons between the atoms, as in an electride, count as an atom's unless the density has a maximum there.", "The values leave out spin–orbit coupling.", "The remaining notes are on the crystal's structure and ground state.", "r²SCAN puts grey tin, the reference for Sn, about 0.1 eV per atom too far below white tin, the metal (against the real difference in Mehl et al., arXiv:2010.07168). So a metal's formation energy can be about 0.1 eV too high for each Sn atom, as our fit to measured intermetallics also finds, with a wide scatter. That changes its energy above the hull only where elemental Sn is a competing phase."], "values": {"mean_charges_e": {"La": 1.5, "Pt": -1.43, "Sn": 0.26}, "charges_of_unlike_sites_e": {"Pt1": -1.47, "Pt2": -1.35, "Pt3": -1.46, "Sn1": 0.14, "Sn2": 0.37, "Sn3": 0.18, "Sn4": 0.41, "Sn5": 0.18}, "mean_basin_volumes_Å3": {"La": 21.8, "Pt": 25.5, "Sn": 22.1}}, "structure": {"cell": {"a": 4.633, "b": 26.778, "c": 7.433}, "sites": [["La", "4a", 0, 0.0238, 0], ["La", "4a", 0, 0.3276, 0.0124], ["Pt", "4a", 0, 0.1059, 0.7407], ["Pt", "4a", 0, 0.2778, 0.5341], ["Pt", "4a", 0, 0.4473, 0.7824], ["Sn", "4a", 0, 0.0971, 0.3692], ["Sn", "4a", 0, 0.2045, 0.8177], ["Sn", "4a", 0, 0.2114, 0.2355], ["Sn", "4a", 0, 0.3793, 0.4917], ["Sn", "4a", 0, 0.4508, 0.1621]], "relaxed_in": "r²SCAN", "starting_structure": "a calculated one from the Alexandria database"}, "ground_state": {"method": "r²SCAN", "program": "our DFT code", "energy_above_hull_meV_per_atom": 30, "magnetic_order": "none"}, "run_times": {"this_property": ["Our DFT code, r²SCAN single point with Bader charges (20 atoms, 288 k-points): 45 s on 16 vCPUs (AMD EPYC)."]}}